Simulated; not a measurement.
{"formula": "Mg(VO)2(PO4)2", "space_group": "C2/m", "property": "Bader charges", "method": {"name": "r²SCAN+U (U = 1 eV on V), with Bader's analysis of the density", "program": "our DFT code", "known_error": "In our tests on over 100 crystals, our DFT code's and VASP's mean charges of an element differed by 0.01 e in the median, and by about 0.3 e at most, in perchlorates, where our DFT code's match a calculation with all the electrons."}, "notes": ["Sites are numbered by element in the order of the structure's list, and are given only where an element's atoms differ by 0.05 e or more.", "A Bader charge is not an oxidation state: in a salt it's usually smaller, and in an alloy it also counts how the atoms share the space.", "Our own script averages the atoms' charges, and gives any maximum of the density on a bond between two like atoms of a non-metal or metalloid to those atoms.", "The remaining notes are on the crystal's structure and ground state.", "r²SCAN+U can choose the wrong magnetic order, or give one to a crystal that really has none.", "A U can give moments to a compound with one d electron that really has none, as it does the metal SrVO₃, and VO₂, whose ions really pair."], "values": {"mean_charges_e": {"Mg": 1.78, "V": 2.19, "P": 3.89, "O": -1.39}, "charges_of_unlike_sites_e": {"O1": -0.96, "O2": -1.53, "O3": -1.47}, "mean_basin_volumes_Å3": {"Mg": 4.6, "V": 7.8, "P": 2.7, "O": 15.6}}, "structure": {"cell": {"a": 8.989, "b": 8.792, "c": 4.648, "beta": 94.94}, "sites": [["Mg", "2a", 0, 0, 0], ["V", "4i", 0.2472, 0, 0.5855], ["P", "4h", 0, 0.2523, 0.5], ["O", "4i", 0.2053, 0, 0.2416], ["O", "8j", 0.0926, 0.147, 0.7179], ["O", "8j", 0.1038, 0.3459, 0.3293]], "relaxed_in": "r²SCAN+U (U = 1 eV on V)", "starting_structure": "a calculated one from the Materials Project"}, "ground_state": {"method": "r²SCAN+U", "program": "our DFT code", "energy_above_hull_meV_per_atom": 33, "magnetic_order": "antiferromagnetic"}, "notes_on_the_results": {"notes": ["The remaining notes are on the crystal's structure and ground state.", "The crystal lies 33 meV per atom above another structure of this formula, one built by analogy with a form of NiV₂P₂O₁₀, in space group P2_1/c."]}, "run_times": {"this_property": ["Our DFT code, r²SCAN+U single point with Bader charges (30 atoms, 108 k-points, spin-polarised): 39 s on 16 vCPUs (AMD EPYC)."]}}